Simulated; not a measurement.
{"formula": "RbSc(SO4)2", "space_group": "P-3m1", "property": "infrared spectrum", "method": {"name": "r²SCAN, from the harmonic vibrations at Γ and the Born charges", "program": "dft", "known_error": "In our tests of r²SCAN on 200 measured infrared and Raman lines of 41 crystals, half of the frequencies were within 1.6% and nine in ten within 7%, soft ones worst, but no intensity was compared with a measurement."}, "notes": ["By symmetry, the optical modes are 4A1g + 5Eg, seen in Raman spectra alone; 5A2u + 6Eu, seen in infrared spectra alone; and A1u + A2g, seen in neither.", "Only a few kinds of bond are examined in naming a mode's motion, so it may also stretch others.", "The lines are at their harmonic, transverse frequencies, and a negative one is imaginary. Stability away from Γ wasn't calculated. Intensities are areas, averaged over directions and for a mole of the formula as it's written. A relative one has the largest as 100, and is null where symmetry forbids the line. Brackets give the direction of the field that is absorbed. Only the main shares of the kinetic energy are given.", "The remaining notes are on the crystal's structure and ground state.", "The gap in r²SCAN is typically 20 to 30% too narrow, by our tests."], "caution": "Some of these results are doubtful; see the notes after them.", "values": {"infrared_active_lines": 11, "strongest_line_cm-1": null, "as_calculated_for_the_unstable_structure": {"strongest_line_cm-1": 1054, "its_intensity_km_per_mol": 6243, "total_intensity_km_per_mol": 10821, "highest_polar_longitudinal_frequency_cm-1": 1297, "lines": [{"frequency_cm-1": -81, "symmetry": "A2g", "relative_intensity": null, "raman_active": false, "kinetic_energy": "O 100%", "motion": "turns SO₄ groups"}, {"frequency_cm-1": -37, "symmetry": "Eg", "relative_intensity": null, "raman_active": true, "kinetic_energy": "O 95%", "motion": "turns SO₄ groups"}, {"frequency_cm-1": 65, "symmetry": "Eu (⊥ c)", "relative_intensity": 0, "raman_active": false, "kinetic_energy": "Rb 73%"}, {"frequency_cm-1": 90, "symmetry": "A2u (∥ c)", "relative_intensity": 0, "raman_active": false, "kinetic_energy": "Rb 73%, O 17%"}, {"frequency_cm-1": 91, "symmetry": "A1u", "relative_intensity": null, "raman_active": false, "kinetic_energy": "O 100%", "motion": "turns SO₄ groups"}, {"frequency_cm-1": 132, "symmetry": "Eu (⊥ c)", "relative_intensity": 0, "raman_active": false, "kinetic_energy": "O 99%", "motion": "turns SO₄ groups"}, {"frequency_cm-1": 174, "symmetry": "Eg", "relative_intensity": null, "raman_active": true, "kinetic_energy": "O 79%, S 21%", "motion": "shifts SO₄ groups"}, {"frequency_cm-1": 214, "symmetry": "A1g", "relative_intensity": null, "raman_active": true, "kinetic_energy": "O 64%, S 36%", "motion": "shifts SO₄ groups"}, {"frequency_cm-1": 270, "symmetry": "Eu (⊥ c)", "relative_intensity": 31, "raman_active": false, "kinetic_energy": "Sc 73%, O 26%"}, {"frequency_cm-1": 374, "symmetry": "A2u (∥ c)", "relative_intensity": 7, "raman_active": false, "kinetic_energy": "Sc 82%", "motion": "stretches Sc–O"}, {"frequency_cm-1": 416, "symmetry": "Eu (⊥ c)", "relative_intensity": 0, "raman_active": false, "kinetic_energy": "O 99%", "motion": "bends SO₄ groups"}, {"frequency_cm-1": 438, "symmetry": "Eg", "relative_intensity": null, "raman_active": true, "kinetic_energy": "O 100%", "motion": "bends SO₄ groups"}, {"frequency_cm-1": 574, "symmetry": "A2u (∥ c)", "relative_intensity": 2, "raman_active": false, "kinetic_energy": "O 73%, S 26%", "motion": "bends SO₄ groups"}, {"frequency_cm-1": 595, "symmetry": "A1g", "relative_intensity": null, "raman_active": true, "kinetic_energy": "O 80%, S 20%", "motion": "bends SO₄ groups"}, {"frequency_cm-1": 628, "symmetry": "Eg", "relative_intensity": null, "raman_active": true, "kinetic_energy": "O 67%, S 33%", "motion": "bends SO₄ groups"}, {"frequency_cm-1": 641, "symmetry": "Eu (⊥ c)", "relative_intensity": 0, "raman_active": false, "kinetic_energy": "O 64%, S 31%", "motion": "bends SO₄ groups"}, {"frequency_cm-1": 1047, "symmetry": "Eg", "relative_intensity": null, "raman_active": true, "kinetic_energy": "O 60%, S 40%", "motion": "stretches S–O antisymmetrically"}, {"frequency_cm-1": 1054, "symmetry": "Eu (⊥ c)", "relative_intensity": 100, "raman_active": false, "kinetic_energy": "O 58%, S 42%", "motion": "stretches S–O antisymmetrically"}, {"frequency_cm-1": 1064, "symmetry": "A2u (∥ c)", "relative_intensity": 6, "raman_active": false, "kinetic_energy": "O 98%", "motion": "stretches S–O symmetrically"}, {"frequency_cm-1": 1079, "symmetry": "A1g", "relative_intensity": null, "raman_active": true, "kinetic_energy": "O 100%", "motion": "stretches S–O symmetrically"}, {"frequency_cm-1": 1219, "symmetry": "A2u (∥ c)", "relative_intensity": 25, "raman_active": false, "kinetic_energy": "O 57%, S 43%", "motion": "stretches S–O antisymmetrically"}, {"frequency_cm-1": 1297, "symmetry": "A1g", "relative_intensity": null, "raman_active": true, "kinetic_energy": "O 56%, S 44%", "motion": "stretches S–O antisymmetrically"}]}}, "structure": {"cell": {"a": 5.261, "c": 7.979}, "sites": [["Rb", "1a", 0, 0, 0], ["Sc", "1b", 0, 0, 0.5], ["S", "2d", "1/3", "2/3", 0.2777], ["O", "2d", "1/3", "2/3", 0.0965], ["O", "6i", 0.1809, 0.8191, 0.343]], "relaxed_in": "r²SCAN", "starting_structure": "a calculated one from the Materials Cloud three-dimensional crystals database, as copied in the data set Massive Atomic Diversity"}, "ground_state": {"method": "r²SCAN", "program": "dft", "energy_above_hull_meV_per_atom": 10, "magnetic_order": "none"}, "notes_on_the_results": {"notes": ["No line or strength counts as a value, since the structure is unstable.", "The Born charges, as means over directions and each element's atoms, are 1.26 for Rb, 4.36 for Sc, 4.16 for S and −1.74 for O. A line's dipole needn't follow from the mean Born charges, since their principal values run from −3.65 to −0.96 for O.", "An imaginary frequency means that in r²SCAN the crystal would distort along that vibration. Moving the atoms along the vibration at 81i cm⁻¹ would lower the space group to P-3.", "The remaining notes are on the crystal's structure and ground state.", "The crystal lies 10 meV per atom above another structure of this formula, one from OQMD in space group P-3."]}, "run_times": {"this_property": ["r²SCAN DFPT Γ-point phonons, permittivity and Born charges with their ground state (12 atoms, 75 k-points, further k-points of its own for the field's response): 20 s on 16 vCPUs (AMD EPYC)."]}}